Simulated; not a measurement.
{"material": "amorphous Ge₄₇Se₃₀Te₂₃", "family": "selector and phase-change alloys", "design": {"base": "Ge", "second": "Te", "second_percent": 23, "third": "Se", "third_percent": 30, "fourth": null, "fourth_percent": 0}, "nominal_atomic_percent": {"Ge": 47.0, "Se": 30.0, "Te": 23.0}, "method": "A learned potential (a NEP) cooled 6 melts of about 100 atoms (starting temperature 1200 K) at 0.7 K/ps, under 0.3 GPa, and another, PET-MAD, annealed them. r²SCAN+rVV10 then relaxed each glass's atoms and volume at 0 K. The melts were cooled under a load, which was chosen to bring six trial glasses near their measured densities. So fast a quench leaves more disorder than a real glass has, and the composition may really crystallise or unmix. VASP then calculated the cells in r²SCAN+rVV10 at one k-point, without spin. A cell counts as relaxed if no force is over 0.15 eV/Å. A learned potential proposes how the ions follow a strain or a field, and directions in which it slides are pinned. That can leave one cell's modulus a fifth too high. The moduli are Voigt's averages, an upper bound. Neighbours are counted within 0.4 Å of the sum of their covalent radii but not across four-membered rings, and their means are over the atoms. The mean bond length averages each kind of bond's median. The formation energy is from the elements' crystals and molecules, whose runs had their own cutoff and k-meshes, with no correction. The electrons' responses are plain r²SCAN's. The spectrum is of independent electrons on a finer mesh, with the empty bands raised by HSE06's shift. Tauc's line is fitted where α is 100,000 to 400,000 per cm. The index is at 1550 nm, from that spectrum alone. The index leaves out the defects' absorption, below the Tauc gap or under 0.25 eV in r²SCAN. A nearly gapless cell's index can be a fifth from the others'.", "check_against_measurements": {"summary": "Against measurements on chalcogenide films and glasses, this method's mean error, and its root-mean-square error in a change, were: density 3% low and 4% (32 cases, and 1 with no value); Young's modulus 14% low and 20% (32 cases); index 7% high and 11% (18 cases); dielectric constant κ 4% high and 24% (8 cases, and 2 with no value); Tauc gap 22% low and 29% (27 cases). Over amorphous materials of all sorts, they were 1% high and 2% for 50 bond lengths, and 1% high and 13% for 53 coordination numbers. Between like materials the Tauc gap did no better than predicting no change. There were too few cases to judge dielectric constant κ. No formation energy or thermal conductivity was compared.", "properties": {"density": {"bar": "met", "least_change_taken_as_resolved": "10%"}, "Young's modulus": {"bar": "missed, with an error in a change of 20%, against a bar of 13% and 44% for predicting no change", "least_change_taken_as_resolved": "22%"}, "refractive index": {"bar": "missed, with an error in a change of 11%, against a bar of 3.5% and 22% for predicting no change", "least_change_taken_as_resolved": "13%"}, "mean bond length": {"bar": "missed, with an error in a change of 2.7% among films, against a bar of 2% and 22% for predicting no change", "least_change_taken_as_resolved": "4%"}, "mean coordination number": {"bar": "missed, with an error in a change of 13% (15% among films), against a bar of 10% and 69% for predicting no change", "least_change_taken_as_resolved": "17%"}}, "failed": {"Tauc gap, between like materials": "an error in a change of 29%, against a bar of 9% and 24% for predicting no change"}}, "remarks": ["Tauc's line is fitted to the cells' mean r²SCAN spectrum of independent electrons, raised by that much, where α is 100,000 to 400,000 cm⁻¹."], "density_g_per_cm3": {"mean": 5.108, "standard_error": 0.029, "cells": 6}, "youngs_modulus_gpa": {"mean": 29.881, "standard_error": 1.157, "cells": 6}, "refractive_index": {"mean": 4.056, "standard_error": 0.061, "cells": 4}, "static_dielectric_constant": {"mean": 23.259, "standard_error": 1.057, "cells": 2}, "tauc_gap_ev": {"mean": 0.641, "standard_error": 0.038, "cells": 4}, "mean_coordination": {"mean": 2.927, "standard_error": 0.02, "cells": 6}, "mean_bond_length_angstrom": {"mean": 2.593, "standard_error": 0.007, "cells": 6}, "formation_energy_ev_per_atom": {"mean": -0.053, "standard_error": 0.002, "cells": 6}, "reuss_lower_bound_on_youngs_modulus_gpa": 26.086, "neighbours": {"Ge": {"Ge": {"number": 0.723, "median_distance_angstrom": 2.552}, "Se": {"number": 1.528, "median_distance_angstrom": 2.485}, "Te": {"number": 1.213, "median_distance_angstrom": 2.739}}, "Se": {"Ge": {"number": 2.394, "median_distance_angstrom": 2.485}}, "Te": {"Ge": {"number": 2.478, "median_distance_angstrom": 2.739}, "Te": {"number": 0.043, "median_distance_angstrom": 2.822}}}, "spectrum": {"note": "Near and below the gap it includes the defect states that so fast a quench leaves.", "photon_energy_ev": [0.1, 0.6, 1.1, 1.6, 2.1, 2.6, 3.1, 3.6], "epsilon_2": [0.0, 0.763, 4.329, 7.905, 10.214, 12.049, 13.448, 14.071]}, "notes_on_the_results": {"remarks": ["Cell 3 gave no response to a field. The electrons didn't reach self-consistency.", "Cell 4 gave no response to a field. The electrons didn't reach self-consistency.", "HSE06's highest filled and lowest empty levels at Γ, which may be a defect's, lie 1.05, 0.97, 0.86, 0.67 eV apart in the cells. It puts the six levels on each side of the gap 0.33 eV further apart, on average, than r²SCAN does.", "The cells' own indices are 3.888, 4.066, 4.097, 4.201, and those cells' mean density is 5.124 g/cm³.", "These cells' mean spectrum absorbs at the index's wavelength (α is about 20,000 cm⁻¹), so that figure is the real part."]}, "run_times": ["melt and quench on a learned NEP in LAMMPS, and an anneal on PET-MAD-S 1.6, 6 runs (100 atoms): 951 to 995 s each on 4 vCPUs (AMD EPYC).", "r²SCAN+rVV10 relaxation in VASP, 6 runs (100 atoms): 375 to 974 s each on 16 vCPUs (AMD EPYC).", "r²SCAN response to a field in VASP, 2 runs (100 atoms): 2,361 to 2,533 s each on 16 vCPUs (AMD EPYC).", "r²SCAN+rVV10 force constants in VASP, 2 runs (100 atoms): 327 to 810 s each on 16 vCPUs (AMD EPYC, Intel Xeon).", "r²SCAN+rVV10 elastic constants in VASP, 6 runs (100 atoms): 532 to 1,382 s each on 16 vCPUs (AMD EPYC, Intel Xeon).", "HSE06 levels in VASP, 4 runs (100 atoms): 115 to 309 s each on 16 vCPUs (AMD EPYC, Intel Xeon).", "r²SCAN optical spectrum in VASP, 4 runs (100 atoms): 393 to 788 s each on 16 vCPUs (AMD EPYC, Intel Xeon).", "r²SCAN response to a field in VASP, with no result, 2 runs: 3,949 to 7,659 s each on 16 vCPUs (AMD EPYC, Intel Xeon)."]}